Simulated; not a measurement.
{"formula": "GaV4Te4Se4", "space_group": "F-43m", "property": "refractive index and optical absorption", "method": {"name": "r²SCAN by independent particles, moved to HSE06's gap, without excitons, local fields, phonons or spin–orbit coupling", "program": "dft", "known_error": "We have no test on magnets, and in our tests on 54 other crystals with direct gaps over 1.2 eV, it missed the refractive index measured below the gap by 3% on average."}, "notes": ["Spin–orbit coupling, which is left out, may change the gap and this spectrum.", "HSE06 can open a false gap in a magnetic chalcogenide, pnictide or intermetallic compound of V, Cr, Fe, Co or Ni that is really a metal, or make a real gap far too wide: in one of our tests three times the measured one.", "The onsets share the error of HSE06's gap. In our tests on 44 magnetic insulators of 3d metals, HSE06 missed the measured gap, mostly an edge of absorption, by 0.7 eV on average, and was usually too wide.", "The remaining notes are on the crystal's structure and ground state.", "r²SCAN can choose the wrong magnetic order, or give one to a crystal that really has none."], "caution": "Some of these results are doubtful; see the notes after them.", "structure": {"cell": {"a": 10.748}, "sites": [["Ga", "4a", 0, 0, 0], ["V", "16e", 0.4014, 0.4014, 0.4014], ["Te", "16e", 0.1373, 0.1373, 0.1373], ["Se", "16e", 0.6257, 0.6257, 0.6257]], "relaxed_in": "r²SCAN", "starting_structure": "a calculated one, made by putting other elements into a structure from the Materials Project or the Crystallography Open Database and relaxing it with the learned potential PET-OMat"}, "values": {"refractive_index_at_long_wavelengths": 3.52, "electronic_permittivity": 12.4, "refractive_index_at_589_nm": 4.06, "abbe_number": null, "onset_of_direct_absorption_at_1_per_μm_eV": 1.22, "onset_above_band_gap_eV": 0.53, "onset_of_direct_absorption_at_10_per_μm_eV": 1.69, "direct_absorption_at_589_nm_per_μm": 15, "efficiency_of_an_ideal_solar_cell_0.5_μm_thick_by_direct_absorption_percent": 11.5}, "ground_state": {"method": "r²SCAN", "program": "dft", "energy_above_hull_meV_per_atom": 36, "magnetic_order": "ferromagnetic"}, "notes_on_the_results": {"notes": ["Every transition is moved up by 0.61 eV, which makes the least direct gap 1.21 eV, as in HSE06. The band gap in HSE06 is 0.68 eV, and without a phonon or the flip of a spin nothing is absorbed between the two.", "The transition across r²SCAN's least direct gap, at W, is weak: its Kane energy 2|p|²/m is 0.02 eV, as a mean over polarisations. The first transition at that point whose mean Kane energy is 1 eV or more lies 1.86 eV higher.", "Up to 8 eV, the mean ε₂, smoothed by 0.1 eV, has 5 peaks, of which the lowest in energy and the most prominent are 0.77 at 1.3 eV, 8.6 at 1.8 eV, 15 at 2.5 eV and 14 at 4.0 eV.", "Light of 589 nm lies above the direct gap, so the index there is the real part of a complex one, which we haven't tested and which can change fast with the wavelength. The index doesn't rise from 656 nm to 486, where it is 3.72 and 3.69, so it has no Abbe number.", "Sunlight (AM1.5G) offers 61.0 mA/cm² above the band gap of 0.68 eV, of which a film 500 nm thick on a mirror, with no reflection at its front, absorbs 31.9 by direct transitions. With only the radiative loss of a perfect absorber with that gap, a film's efficiency would be 11.5%. That is as uncertain as the absorption near the edge.", "The shift exceeds the gap that it corrects, so the strength of the absorption near the edge is uncertain. Where that absorption is strong, the index is uncertain too, even at long wavelengths. In a magnet one shift for all transitions is crude, and those within an ion's own shell, which colour many such crystals, are missing. If p, d or f levels of Te form a band edge, spin–orbit coupling mixes them, which can brighten a weak or forbidden transition, though not one that parity forbids.", "The remaining notes are on the crystal's structure and ground state.", "Without a U, the gap in r²SCAN of a compound with moments on an open d shell can be several times too narrow."]}, "run_times": {"this_property": ["HSE06 single point with band energies (13 atoms, 3×3×3 k-mesh, bands at 4 k-points, spin-polarised): 77 s on 16 vCPUs (Intel Xeon 6975P-C).", "PBEsol+U single point, 2 runs (13 atoms, 2×2×2 k-mesh, spin-polarised): 7 to 9 s each on 4 vCPUs.", "PBEsol+U search for the lowest filling of the orbitals (13 atoms, 2×2×2 k-mesh, spin-polarised, light settings): 5.9 min on 4 vCPUs (Intel Xeon Platinum 8488C).", "PBEsol+U single point, 3 runs (13 atoms, 2×2×2 k-mesh, spin-polarised): 7 to 11 s each on 4 vCPUs, summing to 28 s.", "HSE06 single point (13 atoms, 3×3×3 k-mesh, spin-polarised): 72 s on 16 vCPUs (AMD EPYC).", "r²SCAN single point with independent-particle optics (13 atoms, 128 k-points, 177 bands, k·p interpolation between the k-points, spin-polarised): 1.8 min on 4 vCPUs (AMD EPYC).", "r²SCAN single point with independent-particle optics (13 atoms, 128 k-points, 1 k-point for the optics, 40 empty bands, spin-polarised): 90 s on 4 vCPUs (AMD EPYC).", "Together these used 80 vCPU-minutes."]}}